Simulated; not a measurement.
{"formula": "Ba2AlO3F", "space_group": "P4/nmm", "property": "orbital make-up of the electronic states", "method": {"name": "r²SCAN, with Löwdin's projections of the states", "program": "our DFT code", "known_error": "In our tests on 61 crystals, our DFT code and VASP agreed within 0.05 eV on a centre and 1 point on a share nine times in ten, but another choice of orbitals often changes a share by 10 to 60% of itself, and typically moves a centre by 0.1 eV, or by 0.3 for an early metal's d and 0.7 for a metal's p."}, "notes": ["Our DFT code projects the states on free atoms' orbitals, made orthogonal by Löwdin's method, and our own script averages over energy, so counts and shares are approximate.", "A shell's centre is the mean energy of the middle 80% of its filled states, over all its element's atoms, and its marks are the means around their 10% and 90% points. Its count includes its share of the bonds, so a formally empty shell has one too.", "What a shell has below the lowest energy that is counted, as in the 2s bands of N, O and F, is left out, so its count can be short.", "Energies are from the valence-band top, and states are counted down to −12 eV, or −17 for Ba 5p. A shell may have gaps between its marks, so its centre is a mean and needn't be a level. Weight in a distant band can pull a mark far out, and the centre too.", "The shares of the highest filled and the lowest empty state are means over any states that are degenerate with them. Those within 0.3 eV can differ, since a flatter band nearby can outweigh that state.", "The rest of the states lies in shells that aren't named, such as most elements' outer s, or in no orbital, as between the atoms. Most metals' empty p shells aren't projected on, so their neighbours' counts and shares take in part of that weight.", "The empty d shell of Ba is projected on for the shares, and not for the counts.", "The d shell of Ba is wide enough to take in part of the neighbours' states, so its weight in the filled states can be too high.", "These states are calculated without spin–orbit coupling, which would split Ba 5p.", "The remaining notes are on the crystal's structure and ground state.", "The gap in r²SCAN is typically 20 to 30% too narrow, by our tests."], "values": {"filled_shells": {"Ba 5p": {"electrons_per_atom": 5.8, "centre_eV": -11.08, "lower_mark_eV": -11.6, "upper_mark_eV": -9.4}, "Al 3p": {"electrons_per_atom": 0.7, "centre_eV": -3.83, "lower_mark_eV": -8.0, "upper_mark_eV": -2.2}, "O 2p": {"electrons_per_atom": 5.3, "centre_eV": -2.12, "lower_mark_eV": -4.7, "upper_mark_eV": -0.8}, "F 2p": {"electrons_per_atom": 5.8, "centre_eV": -4.49, "lower_mark_eV": -5.0, "upper_mark_eV": -4.2}}, "shares_within_0.3_eV_of_the_valence_band_top_percent": {"O 2p": 95, "Ba 5d": 3, "the rest": 2}, "shares_within_0.3_eV_of_the_conduction_band_bottom_percent": {"Ba 5d": 93, "O 2p": 2, "the rest": 5}, "shares_of_the_highest_filled_state_percent": {"O 2p": 97, "Ba 5d": 2, "the rest": 1}, "shares_of_the_lowest_empty_state_percent": {"Ba 5d": 94, "the rest": 5}}, "structure": {"origin_choice": 2, "cell": {"a": 3.856, "c": 14.213}, "sites": [["Ba", "2c", 0.25, 0.25, 0.102], ["Ba", "2c", 0.25, 0.25, 0.3767], ["Al", "2c", 0.25, 0.25, 0.776], ["O", "2c", 0.25, 0.25, 0.9032], ["O", "4f", 0.75, 0.25, 0.248], ["F", "2c", 0.25, 0.25, 0.5742]], "relaxed_in": "r²SCAN", "starting_structure": "a calculated one from the Open Quantum Materials Database"}, "ground_state": {"method": "r²SCAN", "program": "our DFT code", "energy_above_hull_meV_per_atom": 88, "magnetic_order": "none"}, "notes_on_the_results": {"notes": ["The highest energy at which Ba 5p holds most of the states is −10.44 eV, and the next band begins 3.70 eV above that."]}, "run_times": {"this_property": ["Our DFT code, r²SCAN single point with density of states, 2 runs (14 atoms, 147 k-points, 900-point k-mesh for the density of states): 13 to 14 s each on 16 vCPUs (AMD EPYC).", "Of these, the runs added for the analysis of the shells (methods run: r²SCAN) used 3.7 vCPU-minutes.", "Of these, the runs added for the analysis of the band edges (methods run: r²SCAN) used 3.5 vCPU-minutes.", "A calculation may also rest on runs that weren't added for it."]}}